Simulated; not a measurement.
{"formula": "BaCuO2(O2)", "space_group": "P-1", "property": "surface energy and band edges", "of": {"face": "(0 1 1)", "termination": "BaO, with O at 0.19 Å beneath it as cut"}, "method": {"name": "r²SCAN on a slab, with HSE06 for the band edges that are marked so", "program": "dft", "known_error": "Magnets with a gap are untested, and on ten faces of other crystals ionisation energies were on average 0.8 eV too low in r²SCAN and 0.4 eV off in HSE06, and up to 1.7 and 1.1 too low."}, "notes": ["The slab was started in the crystal's magnetic order, and no other was tried at the face.", "The moments are sizes, for each element's outermost atoms, however deep those lie. Each is within a sphere whose radius is about 0.4 of its atom's shortest bond, so a change in that bond at the face changes the value by that alone.", "The cut breaks 17.0 Ba–O (2.85 to 3.07 Å) bonds per nm², for the two new faces together.", "The slab's atoms weren't shaken in DFT, so any distortion that orders the orbitals at the face may have been missed. In our tests with a U on six faces whose ions have a choice of orbitals, shaking lowered two surface energies, by 12 and 23%.", "The slab is bare and stoichiometric. A learned potential (PET-OMat) chose its cut and starting positions, from which r²SCAN relaxed it, with its middle held. A reconstruction may have been missed.", "The remaining notes are on the crystal's structure and ground state.", "Where the moments lie on non-metals, the gap in r²SCAN can be far narrower than a hybrid functional's.", "r²SCAN can choose the wrong magnetic order, or give one to a crystal that really has none."], "caution": "Some of these results are doubtful; see the notes after them.", "values": {"surface_energy_J_per_m2": 0.36, "ionisation_energy_eV": 4.52, "electron_affinity_eV": 3.63, "ionisation_energy_hse06_eV": 5.58, "electron_affinity_hse06_eV": 3.0, "gap_at_face_eV": 0.88, "tensile_surface_stress_averaged_over_directions_N_per_m": 0.0, "outer_atoms_move_out_from_slab_middle_A": {"Ba": -0.14, "O": 0.25}, "moment_within_spheres_of_topmost_atoms_μB": {"O": 0.31}, "their_moment_within_spheres_in_the_crystal_μB": {"O": 0.25}}, "structure": {"cell": {"a": 4.626, "b": 5.967, "c": 6.835, "alpha": 72.58, "beta": 86.85, "gamma": 85.14}, "sites": [["Ba", "2i", 0.22, 0.0949, 0.2058], ["Cu", "2i", 0.1868, 0.3914, 0.6494], ["O", "2i", 0.0675, 0.6947, 0.5058], ["O", "2i", 0.2622, 0.0988, 0.8063], ["O", "2i", 0.3229, 0.6162, 0.1267], ["O", "2i", 0.4649, 0.518, 0.7711]], "relaxed_in": "r²SCAN", "starting_structure": "a calculated one from the Alexandria database", "slab": {"atoms": 48, "thickness_A": 20.4, "surface_cell": {"a": 4.63, "b": 7.61, "gamma": 89.0}}}, "ground_state": {"method": "r²SCAN", "program": "dft", "energy_above_hull_meV_per_atom": 83, "magnetic_order": "antiferromagnetic"}, "notes_on_the_results": {"notes": ["Those differ slightly, which adds to the error of any difference between the runs, and can by itself fail a check."]}, "run_times": {"this_property": ["The learned potential PET-OMat, first guess at the structure, which DFT may not use (12 atoms): 9 s on 4 vCPUs (AMD EPYC).", "The learned potential PET-OMat, screening and relaxations of candidate slabs, 3 runs (at most 96 atoms): from 85 s (1 face) to 8.7 min (15 faces) on 16 vCPUs (AMD EPYC), summing to 12 min.", "r²SCAN relaxation in a fixed cell, 5 runs (spin-polarised, cell with vacuum): from 47 s (24 atoms, 20 k-points, 6 steps) to 2.4 min (60 atoms, 16 k-points, 6 steps) on 16 vCPUs (AMD EPYC), summing to 7.5 min.", "r²SCAN single point, 12 runs (spin-polarised): from 18 s (24 atoms, 12 k-points, cell with vacuum) to 2.3 min (60 atoms, 25 k-points, cell with vacuum) on 16 vCPUs (AMD EPYC), summing to 11 min.", "r²SCAN single point with band energies, 4 runs (spin-polarised): from 18 s (12 atoms, 112 k-points, bands at 1 k-point) to 3.6 min (60 atoms, 25 k-points, bands at 29 k-points, cell with vacuum) on 16 vCPUs (AMD EPYC), summing to 8.4 min.", "r²SCAN single point with band energies (12 atoms, 45 k-points, bands at 1 k-point, spin-polarised): 29 s on 4 vCPUs (AMD EPYC).", "HSE06 single point with band energies (12 atoms, 45 k-points, bands at 2 k-points, spin-polarised): 44 s on 16 vCPUs (AMD EPYC).", "HSE06 single point, 3 runs (spin-polarised, cell with vacuum): from 1.9 min (24 atoms, 12 k-points) to 3.5 min (36 atoms, 9 k-points) on 16 vCPUs (AMD EPYC), summing to 8.5 min.", "r²SCAN relaxation in a fixed cell, with its SCF unconverged (36 atoms, 16 k-points, spin-polarised, cell with vacuum): 6.0 min on 16 vCPUs (AMD EPYC).", "r²SCAN relaxation in a fixed cell (36 atoms, 16 k-points, spin-polarised, cell with vacuum, 8 steps): 22 min on 32 vCPUs (AMD EPYC).", "Together these used 26 vCPU-hours.", "These runs were for 3 cuts of its faces together."]}}